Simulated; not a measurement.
{"property": "local vibrational modes of a defect", "host": "bulk 2H-MoS₂", "formula": "MoS2", "defect": "C on a site of S paired with Re on a site of Mo", "symbol": "C_S–Re_Mo", "charge": "+1", "space_group_of_the_host": "P6_3/mmc", "series": ["Local modes of C on a site of S paired with another defect, in bulk 2H-MoS₂", "Local modes of C_S–Re_Mo in bulk 2H-MoS₂, by charge", "Local modes of C_S–Re_Mo(+1) across hosts"], "method": "Every value is calculated by DFT, and not measured, in the plane-wave PAW program VASP 6.6.1, and is in the meta-GGA r²SCAN unless it's under another method's name. The cell has 72 sites, on the measured lattice (Physical Review B 65, 0921051, 2002), with one mean-value k-point, a cutoff of 500 eV and the PAW files C_GW_new, Mo_sv_GW, Re_pv and S_GW. Its charge has a uniform background, and its forces no correction for that. Each run began with a rough one in PBEsol, from neutral atoms, whose mismatch in charge can set off a BRMIX warning there. The form and spin that it starts from were the lowest at this charge in HSE06, in a search of many sites, shapes and spins in our DFT code, on an earlier build, in which this charge is stable for some Fermi levels. That leaves out states whose carrier spreads into the host's bands. Such a search misses a lower form in about 4% of cases. r²SCAN relaxed that start, and moved the light atom (C#1) by ±0.02 Å along three axes. The other force constants began as the perfect supercell's in r²SCAN, with guessed springs for new bonds. Those that a local mode needs were then calculated, by further moves along it, until at least 95% of it lay along calculated moves. That analysis is by our own code. To compare methods, the screened hybrid HSE06 and the GGAs PBEsol and RPBE were each set to relax the defect in that cell, and to move it there along the highest of those modes, up to three (only the highest of a degenerate set), allowing for a small change in their shape. All keep that one lattice. Each method's own would change its values. There is no dispersion term, spin–orbit coupling, temperature or zero-point expansion of the lattice.", "lab_check": "For modes of heavier atoms, r²SCAN passed a check against 45 measured lines in semiconductors, with none in an oxide. It found no mode for one. Its harmonic values of the rest were 2.0% off on average and 9% at worst, and its changes between defects in one host were 8% off, with the right sign in 269 of the 270 that were over 3%. HSE06 was about 2% off, and PBEsol and RPBE 3 to 4% too low. Over both H and heavier atoms, 45 isotope shifts were 4.6% off. Most of the measured lines were read in abstracts, reviews and tables, and no mode in a gap of the host's bands was among them.", "known_error": "In 95 defects in oxides, nitrides and other crystals with wide gaps, a cell of about twice this size changed local modes by 0.5% on average and 2.6% at most, but for one that relaxed otherwise. A 2×2×2 k-mesh changed those of about 120 defects by 0.2% on average and 3% at most. Harder PAW files at 950 eV changed 115 defects' modes by 0.5% on average and 7% at most. Moving every atom changed three defects' by at most 0.2%. A mode near a band's edge can count as local in one cell and not in another, and one can be missed if it's weakly localised, above all in a gap, or if it lies mostly on a displaced neighbour. Under 1,000 cm⁻¹ HSE06's values, which come from its forces, are now and then rough. ", "definitions": "A local mode here lies outside the perfect crystal's phonon bands (over 1% above their top, or in a gap and 2.5% clear of them), and has at least 30% of its kinetic energy on the light atoms and their neighbours. The defect's other atoms may have modes of their own, which are given apart, and only where they were calculated and lie over 2% above the bands. The point group is that of the atoms within about 3 Å of the defect, to 0.05 Å. Modes that it makes degenerate are given as one, at their mean, since the cell's shape and its k-points can split them, and can lower the point group too. Wavenumbers are harmonic unless they're called anharmonic, and are for each element's commonest isotope. Whether a mode shows in infrared absorption or Raman scattering isn't calculated. A light atom's force constants and own wavenumbers are with every other atom held, along its three principal axes, and aren't lines of a spectrum. Its quartiles are those of the wavenumbers among which its kinetic energy along that axis is shared once all atoms move. Inside the host's bands these are rough, since they rest mostly on the perfect crystal's force constants, and are no sharp lines. A small v is a vacancy.", "notes": ["In the search this charge was stable over less than 0.15 eV of Fermi levels in HSE06 and not stable in r²SCAN, so it may not occur in equilibrium."], "structure_in_r²SCAN": {"shape": "One C lies 0.64 Å from a 3-fold site of S, with 1 Re at 2.00 Å, 2 Mo at 2.02 Å and 1 S at 2.57 Å. One Re lies on a 6-fold site of Mo, with 1 C at 2.00 Å, 5 S at 2.39 to 2.41 Å and 2 Mo at 3.08 to 3.09 Å. Those two atoms are 2.00 Å apart.", "point_group": "Cs", "atoms_Å": {"C#1": "0.000 0.000 0.000", "Re#2": "1.537 0.890 -0.926", "Mo#3": "-1.548 0.907 -0.918", "Mo#4": "0.008 -1.793 -0.928"}, "largest_force_left_eV/Å": 0.006}, "electrons_in_r²SCAN": {"net_spin_μB": 0, "least_gap_within_one_spin_at_the_k_point_eV": 0.56, "energies_of_other_net_spins_above_it_unrelaxed_eV": {"2 μB": 0.47}}, "top_of_the_host's_phonon_bands_in_r²SCAN": "476 cm⁻¹, from the force constants of a perfect cell of 120 sites. Those lack the long-range field of the longest longitudinal optical waves, which may lie higher, or in a gap. Without that field a gap among the optical bands can also close, and a mode in it then isn't listed.", "local_modes": [{"r²SCAN_wavenumber_cm⁻¹": 635, "degeneracy": 1, "lies": "34% above the host's phonon bands", "shares_of_its_kinetic_energy": {"C#1": 0.94, "Mo#3": 0.03}, "moves_for_a_longest_of_1": {"C#1": "0.78 -0.62 -0.03", "Mo#3": "-0.05 0.03 -0.01"}, "changes_of_bonds_with_those_moves": {"C#1–Re#2": -0.35, "C#1–Mo#3": 0.92, "C#1–Mo#4": -0.61}, "direction_of_C#1's_move": "88° from the c axis", "isotopes_in_r²SCAN": [{"change": "¹³C in place of ¹²C at C#1", "wavenumber_cm⁻¹": 612, "shift_cm⁻¹": -23.3}], "by_method_cm⁻¹": {"r²SCAN": 635, "HSE06": 648, "PBEsol": 629, "RPBE": 622, "r²SCAN with harder PAW files at 950 eV": 636}, "methods'_range_as_%_of_their_mean": 4.0}, {"r²SCAN_wavenumber_cm⁻¹": 625, "degeneracy": 1, "lies": "31% above the host's phonon bands", "motion": "It mainly stretches Re#2–C#1.", "shares_of_its_kinetic_energy": {"C#1": 0.94, "Re#2": 0.02}, "moves_for_a_longest_of_1": {"C#1": "-0.58 -0.74 0.34"}, "changes_of_bonds_with_those_moves": {"C#1–Re#2": 0.97, "C#1–Mo#4": -0.52}, "direction_of_C#1's_move": "70° from the c axis", "isotopes_in_r²SCAN": [{"change": "¹³C in place of ¹²C at C#1", "wavenumber_cm⁻¹": 602, "shift_cm⁻¹": -23.2}], "by_method_cm⁻¹": {"r²SCAN": 625, "HSE06": 639, "PBEsol": 622, "RPBE": 615, "r²SCAN with harder PAW files at 950 eV": 625}, "methods'_range_as_%_of_their_mean": 3.7}, {"r²SCAN_wavenumber_cm⁻¹": 605, "degeneracy": 1, "lies": "27% above the host's phonon bands", "shares_of_its_kinetic_energy": {"C#1": 0.86, "Mo#4": 0.06, "Mo#3": 0.04}, "moves_for_a_longest_of_1": {"C#1": "0.24 0.26 0.94", "Mo#3": "-0.06 0.02 -0.04", "Mo#4": "-0.01 -0.08 -0.05"}, "changes_of_bonds_with_those_moves": {"C#1–Re#2": 0.16, "C#1–Mo#3": 0.57, "C#1–Mo#4": 0.75}, "direction_of_C#1's_move": "21° from the c axis", "isotopes_in_r²SCAN": [{"change": "¹³C in place of ¹²C at C#1", "wavenumber_cm⁻¹": 585, "shift_cm⁻¹": -20.5}], "by_method_cm⁻¹": {"r²SCAN": 605, "HSE06": 612, "PBEsol": 593, "RPBE": 592, "r²SCAN with harder PAW files at 950 eV": 606}, "methods'_range_as_%_of_their_mean": 3.3}], "light_atoms_in_r²SCAN": [{"atom": "C#1", "neighbours_Å": {"Re#2": 2.002, "Mo#3": 2.016, "Mo#4": 2.019}, "principal_axes": [{"axis": "-0.89 0.43 0.10", "force_constant_eV/Å²": 16.8, "own_wavenumber_cm⁻¹": 617, "quartiles_cm⁻¹": [640, 640, 640]}, {"axis": "-0.40 -0.88 0.25", "force_constant_eV/Å²": 16.4, "own_wavenumber_cm⁻¹": 610, "quartiles_cm⁻¹": [630, 630, 630]}, {"axis": "0.20 0.18 0.96", "force_constant_eV/Å²": 14.3, "own_wavenumber_cm⁻¹": 570, "quartiles_cm⁻¹": [610, 610, 610]}]}], "bonds_by_method_Å": {"C#1–Re#2": {"r²SCAN": 2.002, "HSE06": 2.0, "PBEsol": 2.003, "RPBE": 2.011, "r²SCAN with harder PAW files at 950 eV": 2.002}}, "host_crystal": {"primitive_cell_Å": ["3.1690 0.0000 0.0000", "-1.5845 2.7444 0.0000", "0.0000 0.0000 12.3240"], "supercell_matrices": {"72 sites": [[2, 4, 0], [2, -2, 0], [-1, 0, -1]]}}, "run_times": ["r²SCAN relaxation, force constants and local modes, in VASP, in the small cell (72 atoms): 2,031 s on 16 vCPUs (AMD EPYC).", "HSE06 relaxation and displacements, in VASP, in the small cell, begun again by direct minimisation as density mixing had failed (72 atoms): 32,142 s on 32 vCPUs (AMD EPYC).", "PBEsol relaxation and displacements, in VASP, in the small cell (72 atoms): 849 s on 16 vCPUs (AMD EPYC).", "RPBE relaxation and displacements, in VASP, in the small cell (72 atoms): 1,067 s on 16 vCPUs (AMD EPYC).", "r²SCAN relaxation and displacements, in VASP, in the small cell, with harder PAW files at 950 eV (72 atoms): 4,803 s on 16 vCPUs (Intel Xeon).", "r²SCAN single point at another spin, in VASP, in the small cell (72 atoms): 343 s on 16 vCPUs (AMD EPYC)."]}